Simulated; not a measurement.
{"formula": "Fe2Ni2Ir", "space_group": "C2/m", "property": "magnetic moments under pressure", "method": {"name": "r²SCAN, from cells of slightly less and more volume with the shape and atoms relaxed, at 0 K", "program": "dft", "known_error": "In our tests of r²SCAN on three strongly magnetic metals, the net moment's fall with pressure was within 12% of the measured one in two of them, but three times too small in YFe₂, and in 29 crystals whose d ln m/d ln V was 1 or more, another meta-GGA found no magnetic order in half, and typically differed by a factor of two in the rest."}, "notes": ["The values leave out spin–orbit coupling.", "The remaining notes are on the crystal's structure and ground state.", "r²SCAN puts the magnetic metals Cr, Fe and Co too low in energy beside many of their compounds, so one that has been made can seem unstable, most of all where that element is among its competing phases.", "The magnetic orders were compared without spin–orbit coupling, which is strong on Ir, and can change which is lowest.", "r²SCAN can give a metal moments that are too large, or that the real one lacks, and can choose the wrong order."], "values": {"log_moment_slope_with_log_volume": 0.6, "hydrostatic_bulk_modulus_GPa": 213}, "structure": {"cell": {"a": 7.979, "b": 3.642, "c": 5.697, "beta": 133.29}, "sites": [["Fe", "4i", 0.4096, 0, 0.2119], ["Ni", "4i", 0.197, 0, 0.5945], ["Ir", "2a", 0, 0, 0]], "relaxed_in": "r²SCAN", "starting_structure": "a calculated one from the Alexandria database"}, "ground_state": {"method": "r²SCAN", "program": "dft", "energy_above_hull_meV_per_atom": 76, "magnetic_order": "ferromagnetic"}, "notes_on_the_results": {"notes": ["With 2% less and more volume (steps of 0.02 in ln V), and the shape and atoms relaxed, in the same magnetic order, the pressure changes by +4.47 and −4.07 GPa, which is a bulk modulus of 213 GPa. Each 1% of volume changes a by 0.31%, b by 0.29% and c by 0.39%, and the angles too.", "The integral of the spin density's size, which is 1.84 μB per atom, changes by −1.23% when squeezed and by +1.18% when stretched, so d ln m/d ln V is 0.60. The net moment changes by −0.088 and +0.083 μB per formula unit."]}, "run_times": {"this_property": ["r²SCAN relaxation in a fixed cell, 9 runs (5 atoms, 1,512 k-points, spin-polarised): from 16 s (2 steps) to 49 s (4 steps) on 16 vCPUs, summing to 3.7 min."]}}